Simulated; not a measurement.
{"formula": "Na2Co(SeO4)2·2H2O", "space_group": "P-1", "property": "altermagnetism and spin splitting", "method": {"name": "r²SCAN+U (U = 2.3 eV on Co)", "program": "dft", "known_error": "Its classing of a given order agreed with a second analysis for all 137 antiferromagnets in our tests, so it is as sure as the calculated order and structure."}, "notes": ["In the calculated order, spins are opposed in all of the Co–Co pairs at 5.53 Å and in none at 5.94 Å. The real crystal's pattern can be another.", "The remaining notes are on the crystal's structure and ground state.", "In our tests on oxides, the gap in r²SCAN with a U missed measured ones by 0.5 eV on average, and was about as often too wide as too narrow.", "r²SCAN+U can choose the wrong magnetic order, or give one to a crystal that really has none."], "values": {"is_altermagnet": false, "largest_spin_moment_within_a_sphere_μB": 2.62}, "structure": {"cell": {"a": 5.526, "b": 5.939, "c": 7.172, "alpha": 108.56, "beta": 98.63, "gamma": 107.51}, "sites": [["Na", "2i", 0.3442, 0.7186, 0.2504], ["Co", "1a", 0, 0, 0], ["H", "2i", 0.0807, 0.1554, 0.7012], ["H", "2i", 0.14, 0.1218, 0.3905], ["Se", "2i", 0.3289, 0.6663, 0.7601], ["O", "2i", 0.0695, 0.9584, 0.2721], ["O", "2i", 0.0787, 0.6626, 0.8647], ["O", "2i", 0.2843, 0.3656, 0.6281], ["O", "2i", 0.3509, 0.8314, 0.6167], ["O", "2i", 0.4023, 0.228, 0.0489]], "relaxed_in": "r²SCAN+U (U = 2.3 eV on Co)", "starting_structure": "a measured one from the Crystallography Open Database"}, "ground_state": {"method": "r²SCAN+U", "program": "dft", "energy_above_hull_meV_per_atom": 0, "magnetic_order": "antiferromagnetic"}, "notes_on_the_results": {"notes": ["It isn't an altermagnet, since a translation takes one spin's atoms to the other's, which makes the two spins' bands the same at every k-point. None of the orders that were searched is one."]}}